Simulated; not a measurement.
{"formula": "PuVCl6", "space_group": "C2/m", "property": "plasma frequency and Fermi velocity", "method": {"name": "r²SCAN+U+rVV10 (U = 1 eV on V)", "program": "The DFT code and BoltzTraP2 26.3.1", "known_error": "In our tests on 28 metals, its plasma frequencies missed the measured ones by 13% in the median and were mostly too high, most of all in the magnets Fe and FeSn, at 1.7 and 2.6 times the measured."}, "notes": ["BoltzTraP2 interpolated the bands from 2114 irreducible k-points. The sums over the Fermi surface are at 300 K, without spin–orbit coupling. The plasma frequency is Drude's, unscreened. All electrons are taken to have one mean free path λ, which isn't calculated. Correlations that make electrons heavier are left out.", "In reality an actinide's 5f bands are much changed by spin–orbit coupling and by correlation, which are left out, so these figures are only a rough guide wherever those bands reach the Fermi level.", "These figures depend on the U, and this method can leave a real Mott insulator metallic.", "These are the figures of the magnetic order that is given, and can change much with that order.", "The remaining notes are on the crystal's structure and ground state.", "A partly filled 5f shell has several states in r²SCAN, and a calculation can end in one that is up to 0.1 eV per atom above the lowest, with another gap and another ranking of the magnetic orders.", "r²SCAN puts the filled 5f levels of plutonium too high and the empty ones too low, which can close a gap, and then makes its magnetic order unreliable.", "r²SCAN+U+rVV10 can choose the wrong magnetic order, or give one to a crystal that really has none."], "caution": "Some of these results are doubtful; see the notes after them.", "values": {"plasma_frequency_eV": 0.41, "rms_fermi_velocity_1e5_m_per_s": 0.62, "resistivity_times_mean_free_path_1e-16_ohm_m2": 204, "lowest_plasma_frequency_eV": 0.08, "highest_plasma_frequency_eV": 0.6, "resistivity_times_mean_free_path_along_best_axis_1e-16_ohm_m2": 98.3, "resistivity_times_mean_free_path_along_worst_axis_1e-16_ohm_m2": null, "spin_polarisation_of_current_percent": 100}, "structure": {"cell": {"a": 6.339, "b": 10.762, "c": 6.327, "beta": 106.59}, "sites": [["Pu", "2a", 0, 0, 0], ["V", "2d", 0, 0.5, 0.5], ["Cl", "4i", 0.2553, 0, 0.7311], ["Cl", "8j", 0.2228, 0.3419, 0.7306]], "relaxed_in": "r²SCAN+U+rVV10 (U = 1 eV on V)", "starting_structure": "a calculated one from the Alexandria database"}, "ground_state": {"method": "r²SCAN+U+rVV10", "program": "dft", "energy_above_hull_meV_per_atom": 82, "magnetic_order": "ferromagnetic", "kind_of_order_is_decided_in_this_method": false}, "notes_on_the_results": {"notes": ["The plasma frequency is 0.60 eV at 6° from [101], 0.37 at 6° from [10−1] and 0.08 along b, with a root mean square of 0.41.", "The resistivity times λ is 98.3 × 10⁻¹⁶ Ω m² at 6° from [101], 229 at 6° from [10−1] and 4800 along b, with a harmonic mean of 204. A product of over 999 isn't given as a value, since it is only rough, and the k-mesh's noise can make it far too low.", "The mean plasma frequency is 0.41 eV for the majority spin and 0.00 eV for the minority spin, which add in squares. In these sums the two spins have 0.43 and 0.00 states per eV and atom. With one relaxation time, the current's spin polarisation is 100%, in favour of the majority spin.", "A plasma frequency under 0.2 eV may be mostly the k-mesh's noise.", "The remaining notes are on the crystal's structure and ground state.", "The ground state's moments on plutonium are the spins alone, without the orbital moments that spin–orbit coupling brings. The real moments on plutonium, and their order, may be quite different, or they may vanish.", "The magnetic order is undecided, since the lowest states are too close to rank with confidence.", "The crystal comes out as a metal with its U, which suits insulators: a U favours moments, and an order of charges or orbitals that would open a gap can be missed."]}, "run_times": {"this_property": ["r²SCAN+U+rVV10 single point with band energies, 9 runs (8 atoms, 8×8×8 k-mesh, spin-polarised): from 4.0 min (bands at 286 k-points) to 6.7 min (bands at 320 k-points) on 16 vCPUs (Intel Xeon), summing to 50 min.", "BoltzTraP2, band interpolation and Boltzmann transport, 4 runs (8 atoms, 2 bands): from 2 s (110 irreducible k-points) to 25 s (2,114 irreducible k-points) on 4 vCPUs (AMD EPYC), summing to 32 s.", "Together these used 13 vCPU-hours."]}}